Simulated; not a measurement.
{"formula": "Nd2NCl3", "space_group": "Pbcn", "property": "effective masses", "method": {"name": "r²SCAN without spin–orbit coupling or phonons, as the bare bands' conductivity masses, averaged over each edge's carriers at 300 K", "program": "Our DFT code and BoltzTraP2 26.3.1", "known_error": "We have no test with 4f electrons in the core, and in our tests against HSE06 with spin–orbit coupling, r²SCAN's mean masses were 8% off for the electrons of 12 semiconductors and 13% off for the holes of nine, which were mostly too light."}, "notes": ["A carrier's mass is the harmonic mean over directions.", "The distance to the next band is the least at one k-point, among the states within 0.1 eV of the edge.", "Real 4f levels, which are left out, can lie within the gap, and then take the place of a band edge.", "Coordinates of k are in the reciprocal axes of the conventional cell.", "The remaining notes are on the crystal's structure and ground state.", "Nd is calculated as trivalent, with its 4f electrons held in the core, so their moment and levels are left out. Its PAW file is pslibrary's, regenerated with an added f projector that was set by agreement with VASP.", "The gap in r²SCAN is usually too narrow, but the 4f levels that are left out, above all Pr's and Tb's, can really lie inside a wide gap, and make the real one narrower still."], "caution": "The crystal's structure or ground state is in some doubt; see the notes after the results.", "values": {"electron_mass_mₑ": 0.98, "electron_masses_by_direction_mₑ": {"along c": 0.77, "along a": 0.91, "along b": 1.5}, "electron_density_of_states_mass_mₑ": 0.98, "effective_density_of_conduction_states_at_300_K_per_cm3": 2.4e+19, "conduction_bottom_at": "Γ", "distance_to_the_next_conduction_band_eV": 0.13, "hole_mass_mₑ": 2.9, "hole_masses_by_direction_mₑ": {"along c": 2.4, "along a": 2.8, "along b": 3.6}, "hole_density_of_states_mass_mₑ": 4.5, "effective_density_of_valence_states_at_300_K_per_cm3": 2.4e+20, "valence_top_at": "near k = (0, 0, 0.42)", "distance_to_the_next_valence_band_eV": 0.0}, "structure": {"cell": {"a": 13.475, "b": 6.88, "c": 6.273}, "sites": [["Nd", "8d", 0.0921, 0.1759, 0.0058], ["N", "4c", 0, 0.9925, 0.25], ["Cl", "4c", 0, 0.5017, 0.25], ["Cl", "8d", 0.2173, 0.1418, 0.3991]], "relaxed_in": "r²SCAN", "starting_structure": "a calculated one from the Materials Project"}, "ground_state": {"method": "r²SCAN", "program": "our DFT code", "energy_above_hull_meV_per_atom": 0, "magnetic_order_without_4f_moments": "none"}, "notes_on_the_results": {"notes": ["The remaining notes are on the crystal's structure and ground state.", "Learned potentials relaxed some other structures of this formula and put them higher, and DFT didn't calculate them, so one may still be lower."]}, "run_times": {"this_property": ["Our DFT code, r²SCAN single point with band energies, 6 runs (24 atoms, 18 k-points): from 10 s (bands at 27 k-points) to 51 s (bands at 320 k-points) on 16 vCPUs (AMD EPYC), summing to 2.9 min.", "BoltzTraP2, band interpolation and Boltzmann transport (24 atoms, 12 bands, 472 irreducible k-points): 10 s on 4 vCPUs (Intel Xeon).", "Together these used 47 vCPU-minutes."]}}